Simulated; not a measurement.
{"formula": "Au3InSb2", "space_group": "I4/mmm", "property": "orbital make-up of the electronic states", "method": {"name": "r²SCAN, with Löwdin's projections of the states", "program": "our DFT code", "known_error": "In our tests on 61 crystals, our DFT code and VASP agreed within 0.05 eV on a centre and 1 point on a share nine times in ten, but another choice of orbitals often changes a share by 10 to 60% of itself, and typically moves a centre by 0.1 eV, or by 0.3 for an early metal's d and 0.7 for a metal's p."}, "notes": ["Our DFT code projects the states on free atoms' orbitals, made orthogonal by Löwdin's method, and our own script averages over energy, so counts and shares are approximate.", "A shell's centre is the mean energy of the middle 80% of its filled states, over all its element's atoms, and its marks are the means around their 10% and 90% points. Its count includes its share of the bonds, so a formally empty shell has one too.", "Energies are from the Fermi level, and states are counted down to −12 eV, or −17 for In 5s, In 5p, Sb 5s and Sb 5p. A shell may have gaps between its marks, so its centre is a mean and needn't be a level. Weight in a distant band can pull a mark far out, and the centre too.", "Densities of states are of both spins, and are converged to about 5%, except beside narrow peaks and in dips. Those at the Fermi level are averaged over about 0.1 eV, so beside a steep edge they take in its tail.", "The rest of the states lies in shells that aren't named, such as most elements' outer s, or in no orbital, as between the atoms. Most metals' empty p shells aren't projected on, so their neighbours' counts and shares take in part of that weight.", "These states are calculated without spin–orbit coupling, which would split Au 5d, In 5p and Sb 5p."], "structure": {"cell": {"a": 3.979, "c": 17.599}, "sites": [["Au", "2a", 0, 0, 0], ["Au", "4e", 0, 0, 0.3291], ["In", "2b", 0, 0, 0.5], ["Sb", "4e", 0, 0, 0.1555]], "relaxed_in": "r²SCAN", "starting_structure": "a calculated one from the Alexandria database"}, "values": {"filled_shells": {"Au 5d": {"electrons_per_atom": 9.6, "centre_eV": -4.72, "lower_mark_eV": -5.8, "upper_mark_eV": -3.4}, "In 5s": {"electrons_per_atom": 1.5, "centre_eV": -4.96, "lower_mark_eV": -7.6, "upper_mark_eV": -0.8}, "In 5p": {"electrons_per_atom": 1.8, "centre_eV": -3.74, "lower_mark_eV": null, "upper_mark_eV": -0.5}, "Sb 5s": {"electrons_per_atom": 1.8, "centre_eV": -9.24, "lower_mark_eV": -10.9, "upper_mark_eV": -2.6}, "Sb 5p": {"electrons_per_atom": 3.4, "centre_eV": -3.34, "lower_mark_eV": -6.3, "upper_mark_eV": -0.5}}, "states_at_the_fermi_level_per_eV_per_atom": 0.38, "mean_states_per_eV_per_atom_in_ranges_from_the_fermi_level": {"−1.5 to 0 eV": 0.45, "−0.3 to 0 eV": 0.41, "0 to 0.3 eV": 0.36, "0 to 1.5 eV": 0.37}, "shares_at_the_fermi_level_percent": {"Sb 5p": 49, "In 5p": 16, "Au 5d": 13, "In 5s": 7, "Sb 5s": 3, "the rest": 12}, "states_at_the_fermi_level_per_eV_per_atom_of_its_element": {"Au 5d": 0.097, "In 5s": 0.17, "In 5p": 0.37, "Sb 5s": 0.036, "Sb 5p": 0.56}}, "ground_state": {"method": "r²SCAN", "program": "our DFT code", "energy_above_hull_meV_per_atom": 30, "magnetic_order": "none"}, "notes_on_the_results": {"notes": ["Part of In 5p lies far down, among the s bands, which pull its lower mark down to −8.3 eV, so that isn't given as a value.", "Within 1.5 eV of the Fermi level the density of states, per eV and atom and averaged over about 0.1 eV, is highest (0.55) at −0.45 eV. Within 1.5 eV of the Fermi level it is lowest (0.33) at +0.60 eV."]}, "run_times": {"this_property": ["Our DFT code, r²SCAN single point with density of states (6 atoms, 9×9×9 k-mesh, 17×17×17 k-mesh for the density of states): 21 s on 16 vCPUs (AMD EPYC)."]}}